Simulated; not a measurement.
{"material": "HfO2 with Y on 12.5% of the cation sites and compensating vacancies on 3.12% of the O sites, as a (001) film at -2% biaxial strain", "wanted": "its permittivity, stiffness and piezoelectric constants", "series": ["HfO2 with 2n Y on cation sites and n anion vacancies, in a cell of 32 formula units, as a (001) film at -2% strain: the number n changes", "Fluorite oxides with 4 Y on cation sites and 2 anion vacancies, in a cell of 32 formula units, as a (001) film at -2% strain: the host changes", "HfO2 with 4 X on cation sites and 2 anion vacancies, in a cell of 32 formula units, as a (001) film at -2% strain: the element X changes", "HfO2 with 4 Y on cation sites and 2 anion vacancies, in a cell of 32 formula units, as a (001) film: the strain changes"], "method": "Plane-wave PAW DFT in our DFT code, at 0 K, in a neutral periodic cell of 32 formula units, Hf28Y4O62, with a smooth cutoff centred at 570 eV (510 in HSE06). Structures were searched with the learned potential PET-MAD, and relaxed on the forces of r²SCAN+rVV10. The cations are in one fixed quasi-random arrangement. Vacancies and guest anions are on the lowest sites that a search of each stress-free phase found. The search for the tetragonal phase leans against forms in which Hf and Zr lose their eighth bond, so such a form can lie lower. The film is a bulk cell with no surfaces, whose plane is held at this strain from the same composition's stress-free polar phase (positive is tensile). It can stretch and shear out of that plane. The other phases are clamped to that plane, each in the lowest of the orientations that fit it best. One that wasn't found may last in an orientation that fits less well. Values in r²SCAN, PBEsol and LDA are each relaxed again in that functional, on its own lattice. Gaps are between the last filled and the first empty level on four k-points that include Γ, after a search for lower electronic states, and HSE06's are on the r²SCAN+rVV10 structures. Optical permittivities and Born charges are by perturbation theory, on k-points that our DFT code refines. The ions' harmonic response, the stiffness and the Berry phases are by finite differences on the k-point (¼, ¼, ¼).", "definitions": "Permittivities are relative and at fixed strain, stiffnesses are at fixed field, and piezoelectric constants are the proper ones. All are those of one domain, with no part from moving walls, hopping defects or a change of phase. Axes 1, 2 and 3 are x, y and z, which lie along or near each cell's a, b and c. In the polar phase a is the long axis, and c points along the polarisation as counted from the fluorite structure. The tetragonal phase has a cell like the fluorite's, and its fourfold axis is that of its largest shift, which is usually a. d33f is along the normal of the film, with the plane across it clamped. A mean is a third of the trace. Stiffnesses are the slopes of the stress in the strained state, and C13 is that of σ3. The effective polar frequency is that at which one vibration with all the Born charges' strength would give the ions' part of the permittivity. The shifts are means along axis 3, for a field or a strain along it, and linearity is tested only there. Coordinations are Hoppe's effective ones.", "known_errors": ["Mean errors of r²SCAN+rVV10 against measurements at room temperature, with marks that were set beforehand: monoclinic and polar fluorites' static permittivity, 17% on 4 values (mark 25%); bulk yttria-stabilised zirconia's static permittivity, 21% on 4 values (mark 20%) and 44% on 1 change with doping, which misses; doped tetragonal and cubic films' static permittivity, 41% on 6 values (mark 25%), which misses; yttria-stabilised zirconia's optical permittivity, 9% on 1 value (mark 10%).", "For HfO2 and its alloys alone, the sizes were off by these amounts: static permittivity −31 to +145% (8 values).", "For ZrO2 and its alloys alone, the sizes were off by these amounts: static permittivity −11 to +27% (6 values); optical permittivity +9% (1 value).", "Laboratories differ by up to about half on these permittivities. Stiffnesses, piezoelectric constants, strained films and uncompensated vacancies weren't checked against measurements.", "Against denser k-meshes, in one or two doped cells, the semilocal permittivities, stiffnesses and e33 moved by 0.2% at most, and the shears' e by under 2%, but the one k-point splits tetragonal HfO2's two equal principal values by up to 6%.", "In 16 polar cells VASP, along our DFT code's patterns of shifts, differed on average by 2.9% in the ions' part of ε33, 3.7% in e33 and 0.6% in C33.", "In 3 doped hafnias, the standard deviation between two or three quasi-random arrangements was 0 to 2% in the monoclinic phase's mean static permittivity, 1 to 5% in the polar one's, 18 to 39% in the tetragonal one's and 7 to 43% in e33.", "In 5 doped zirconias, the standard deviation between two or three quasi-random arrangements was 0 to 1% in the monoclinic phase's mean static permittivity, 1 to 10% in the polar one's, 2 to 7% in the tetragonal one's and 3 to 32% in e33."], "doubts": ["Some of these results are doubtful; see the notes after them."], "phases": {"polar orthorhombic (Pca2₁)": {"mean_static_permittivity": {"r²SCAN+rVV10": 20.8, "r²SCAN": 21.3, "PBEsol": 22.3, "LDA": 22.1}, "static_permittivity_normal_to_the_film": {"r²SCAN+rVV10": 23.8, "r²SCAN": 24.3, "PBEsol": 25.3, "LDA": 25.5}, "static_permittivity_11_22_33": {"r²SCAN+rVV10": [18.2, 20.4, 23.8], "r²SCAN": [18.6, 20.9, 24.3], "PBEsol": [19.4, 22.1, 25.3], "LDA": [18.9, 21.7, 25.5]}, "mean_optical_permittivity": {"r²SCAN+rVV10": 4.6, "r²SCAN": 4.58, "PBEsol": 4.99, "LDA": 5.01}, "e33_C_per_m2": {"r²SCAN+rVV10": -0.36, "r²SCAN": -0.15, "PBEsol": -0.3, "LDA": -0.44}, "e31_C_per_m2": {"r²SCAN+rVV10": 0.2, "r²SCAN": 0.22, "PBEsol": 0.26, "LDA": 0.59}, "e32_C_per_m2": {"r²SCAN+rVV10": -1.28, "r²SCAN": -1.17, "PBEsol": -1.2, "LDA": -1.32}, "e15_C_per_m2": {"r²SCAN+rVV10": 0.37, "r²SCAN": 0.39, "PBEsol": 0.37, "LDA": 0.44}, "e24_C_per_m2": {"r²SCAN+rVV10": 0.81, "r²SCAN": 0.79, "PBEsol": 0.87, "LDA": 1.0}, "d33f_pm_per_V": {"r²SCAN+rVV10": -0.79, "r²SCAN": -0.25, "PBEsol": -0.66, "LDA": -0.94}, "C11_C22_C33_GPa": {"r²SCAN+rVV10": [407, 402, 428], "r²SCAN": [392, 401, 424], "PBEsol": [389, 387, 411], "LDA": [414, 410, 437]}, "C23_C13_C12_GPa": {"r²SCAN+rVV10": [154, 142, 196], "r²SCAN": [152, 132, 188], "PBEsol": [150, 138, 188], "LDA": [163, 155, 207]}, "C44_C55_C66_GPa": {"r²SCAN+rVV10": [81, 76, 117], "r²SCAN": [81, 70, 115], "PBEsol": [75, 72, 109], "LDA": [75, 77, 112]}, "gap_eV": {"r²SCAN+rVV10": 4.36, "r²SCAN": 4.42, "PBEsol": 3.91, "LDA": 3.89, "HSE06": 5.52}, "lattice_constants_A": {"r²SCAN+rVV10": [5.139, 4.956, 5.178], "r²SCAN": [5.156, 4.967, 5.19], "PBEsol": [5.134, 4.954, 5.175], "LDA": [5.084, 4.916, 5.135]}, "what_explains_them_in_r²SCAN+rVV10": {"angles_deg": [89.4, 89.9, 90.0], "volume_per_cation_site_A3": 32.97, "density_g_per_cm3": 9.988, "by_element": {"Y": {"coordination": 6.8, "bond_A": 2.268, "bader_charge_e": 2.24, "mean_born_charge_e": 3.95, "shift_against_O_pm_per_MV_per_cm": 0.94, "shift_against_O_pm_per_percent_of_strain": -0.86}, "Hf": {"coordination": 6.6, "bond_A": 2.11, "bader_charge_e": 2.72, "mean_born_charge_e": 5.14, "shift_against_O_pm_per_MV_per_cm": 0.82, "shift_against_O_pm_per_percent_of_strain": -0.42}, "O": {"coordination": 3.4, "bond_A": 2.123, "bader_charge_e": -1.37, "mean_born_charge_e": -2.57}}, "mean_stress_in_the_plane_GPa": -9.4, "anions'_mean_polar_shift_A": 0.244, "vacancies'_and_guest_anions'_sites": [{"what": "anion vacancy", "bonded_sites": ["Hf", "Hf", "Y"], "nearest_dopant_A": 2.0, "nearest_vacancy_A": 5.7}, {"what": "anion vacancy", "bonded_sites": ["Hf", "Hf", "Hf"], "nearest_dopant_A": 3.5, "nearest_vacancy_A": 5.7}], "effective_polar_frequency_per_cm": 305, "ions'_part_of_the_permittivity_33": {"linear": 19.2, "between fields of ±1 MV/cm": 19.2}, "with_the_ions_clamped": {"e33_C_per_m2": 0.52, "C33_GPa": 459}, "ions'_part_of_e33_C_per_m2": {"linear": -0.89, "between strains of ±0.5%": -0.89}}}, "tetragonal (P4₂/nmc)": {"orientation": "It has its fourfold axis along the film's normal.", "mean_static_permittivity": {"r²SCAN+rVV10": 29.0, "r²SCAN": 31.0, "PBEsol": 30.3, "LDA": 28.0}, "static_permittivity_normal_to_the_film": {"r²SCAN+rVV10": 25.0, "r²SCAN": 25.3, "PBEsol": 26.6, "LDA": 26.8}, "static_permittivity's_principal_values": {"r²SCAN+rVV10": [24.4, 27.3, 35.4], "r²SCAN": [24.9, 28.9, 39.3], "PBEsol": [26.1, 28.7, 36.0], "LDA": [25.4, 27.4, 31.1]}, "mean_optical_permittivity": {"r²SCAN+rVV10": 4.63, "r²SCAN": 4.61, "PBEsol": 5.03, "LDA": 5.06}, "gap_eV": {"r²SCAN+rVV10": 4.82, "r²SCAN": 4.84, "PBEsol": 4.28, "LDA": 4.26, "HSE06": 5.98}, "lattice_constants_A": {"r²SCAN+rVV10": [5.139, 4.956, 5.17], "r²SCAN": [5.156, 4.967, 5.188], "PBEsol": [5.134, 4.954, 5.163], "LDA": [5.084, 4.916, 5.111]}, "share_of_Hf_and_Zr_with_eight_bonds_of_those_that_vacancies_allow": {"r²SCAN+rVV10": 0.52, "r²SCAN": 0.52, "PBEsol": 0.52, "LDA": 0.57}, "what_explains_them_in_r²SCAN+rVV10": {"angles_deg": [89.4, 90.9, 90.0], "volume_per_cation_site_A3": 32.91, "density_g_per_cm3": 10.005, "by_element": {"Y": {"coordination": 7.6, "bond_A": 2.314, "bader_charge_e": 2.26, "mean_born_charge_e": 3.95, "shift_against_O_pm_per_MV_per_cm": 0.81}, "Hf": {"coordination": 6.7, "bond_A": 2.126, "bader_charge_e": 2.73, "mean_born_charge_e": 5.2, "shift_against_O_pm_per_MV_per_cm": 0.81}, "O": {"coordination": 3.5, "bond_A": 2.144, "bader_charge_e": -1.38, "mean_born_charge_e": -2.6}}, "mean_stress_in_the_plane_GPa": -5.7, "anions'_mean_tetragonal_shift_along_a_b_c_A": [0.09, 0.07, 0.17], "vacancies'_and_guest_anions'_sites": [{"what": "anion vacancy", "bonded_sites": ["Hf", "Hf", "Hf", "Hf"], "nearest_dopant_A": 4.1, "nearest_vacancy_A": 6.3}, {"what": "anion vacancy", "bonded_sites": ["Hf", "Hf", "Hf", "Hf"], "nearest_dopant_A": 4.2, "nearest_vacancy_A": 6.3}], "effective_polar_frequency_per_cm": 249, "ions'_part_of_the_permittivity_33": {"linear": 20.4, "between fields of ±1 MV/cm": 20.5}}}, "monoclinic (P2₁/c)": {"orientation": "It has its long axis (when stress-free) along the film's normal and its twofold axis in the film's plane.", "mean_static_permittivity": {"r²SCAN+rVV10": 16.4, "r²SCAN": 16.7, "PBEsol": 17.2, "LDA": 16.5}, "static_permittivity_normal_to_the_film": {"r²SCAN+rVV10": 14.8, "r²SCAN": 15.1, "PBEsol": 15.5, "LDA": 14.7}, "static_permittivity's_principal_values": {"r²SCAN+rVV10": [14.4, 16.9, 17.8], "r²SCAN": [14.7, 17.3, 18.2], "PBEsol": [15.2, 17.8, 18.8], "LDA": [14.5, 17.0, 18.0]}, "mean_optical_permittivity": {"r²SCAN+rVV10": 4.48, "r²SCAN": 4.45, "PBEsol": 4.85, "LDA": 4.88}, "gap_eV": {"r²SCAN+rVV10": 4.24, "r²SCAN": 4.29, "PBEsol": 3.74, "LDA": 3.69, "HSE06": 5.36}, "lattice_constants_A": {"r²SCAN+rVV10": [5.139, 4.956, 5.378], "r²SCAN": [5.156, 4.967, 5.4], "PBEsol": [5.134, 4.954, 5.383], "LDA": [5.084, 4.916, 5.336]}, "what_explains_them_in_r²SCAN+rVV10": {"angles_deg": [97.7, 90.3, 90.0], "volume_per_cation_site_A3": 33.93, "density_g_per_cm3": 9.703, "by_element": {"Y": {"coordination": 6.6, "bond_A": 2.257, "bader_charge_e": 2.23, "mean_born_charge_e": 3.93, "shift_against_O_pm_per_MV_per_cm": 0.49}, "Hf": {"coordination": 6.4, "bond_A": 2.101, "bader_charge_e": 2.7, "mean_born_charge_e": 5.08, "shift_against_O_pm_per_MV_per_cm": 0.41}, "O": {"coordination": 3.3, "bond_A": 2.113, "bader_charge_e": -1.37, "mean_born_charge_e": -2.55}}, "mean_stress_in_the_plane_GPa": -9.6, "vacancies'_and_guest_anions'_sites": [{"what": "anion vacancy", "bonded_sites": ["Hf", "Hf", "Y"], "nearest_dopant_A": 2.0, "nearest_vacancy_A": 5.4}, {"what": "anion vacancy", "bonded_sites": ["Hf", "Hf", "Hf"], "nearest_dopant_A": 3.4, "nearest_vacancy_A": 5.4}], "effective_polar_frequency_per_cm": 353, "ions'_part_of_the_permittivity_33": {"linear": 10.4, "between fields of ±1 MV/cm": 10.4}}}}, "changes": {"from": "HfO2 with Y on 12.5% of the cation sites and compensating vacancies on 3.12% of the O sites, as a (001) film at 0% biaxial strain", "the polar phase's static permittivity normal to the film": {"r²SCAN+rVV10": -0.4, "r²SCAN": 0.3, "PBEsol": -0.5, "LDA": 0.4, "methods_agree_on_the_sign": "no"}, "the polar phase's e33, in C/m²": {"r²SCAN+rVV10": 0.43, "r²SCAN": 0.62, "PBEsol": 0.41, "LDA": 0.39, "methods_agree_on_the_sign": "yes"}, "the polar phase's d33 with its plane clamped, in pm/V": {"r²SCAN+rVV10": 1.07, "r²SCAN": 1.64, "PBEsol": 1.04, "LDA": 1.0, "methods_agree_on_the_sign": "yes"}, "the monoclinic phase's static permittivity normal to the film, with its long axis (when stress-free) along the film's normal and its twofold axis in the film's plane": {"r²SCAN+rVV10": -0.1, "r²SCAN": -0.3, "PBEsol": -0.2, "LDA": -0.2, "methods_agree_on_the_sign": "too close to tell"}}, "r²SCAN+rVV10_structure_of_the_polar_phase": {"cell_A": [[10.278, 0.0, 0.0], [0.0, 9.911, 0.0], [0.02, 0.108, 10.356]], "fractional_positions": {"Y": "0.9830 0.9964 0.0004; 0.7622 0.4830 0.7293; 0.5005 0.4874 0.4982; 0.5152 0.2545 0.2471", "Hf": "0.9828 0.9890 0.5082; 0.0160 0.7575 0.7558; 0.0184 0.7592 0.2509; 0.9794 0.4928 0.9972; 0.9934 0.4940 0.4938; 0.0182 0.2597 0.7518; 0.0200 0.2610 0.2507; 0.7638 0.9868 0.7514; 0.7626 0.9899 0.2630; 0.7380 0.7707 0.0185; 0.7344 0.7555 0.5017; 0.7682 0.4908 0.2486; 0.7342 0.2619 0.9999; 0.7600 0.2523 0.4851; 0.4796 0.9913 0.9974; 0.4817 0.9835 0.4777; 0.4959 0.7664 0.7422; 0.5109 0.7534 0.2433; 0.4822 0.4924 0.0070; 0.5112 0.2622 0.7687; 0.2610 0.9960 0.7488; 0.2591 0.9903 0.2468; 0.2307 0.7584 0.9995; 0.2302 0.7565 0.5036; 0.2710 0.4918 0.7520; 0.2667 0.4886 0.2528; 0.2302 0.2650 0.0063; 0.2392 0.2620 0.5048", "O": "0.8593 0.8486 0.8785; 0.8773 0.8444 0.6292; 0.8687 0.8549 0.3828; 0.8719 0.8538 0.1410; 0.9189 0.5962 0.8231; 0.8213 0.5801 0.5404; 0.9371 0.5889 0.3102; 0.8121 0.5928 0.0658; 0.8731 0.3441 0.8746; 0.8962 0.3512 0.6154; 0.8799 0.3586 0.3683; 0.8826 0.3587 0.1233; 0.9304 0.0872 0.8080; 0.8162 0.0844 0.5812; 0.9160 0.1046 0.3435; 0.8081 0.1047 0.1015; 0.6155 0.8623 0.8715; 0.6220 0.9065 0.6183; 0.6149 0.8719 0.3724; 0.6275 0.9064 0.1275; 0.6077 0.6415 0.6313; 0.6769 0.6493 0.3303; 0.5703 0.6635 0.0696; 0.6152 0.4011 0.8744; 0.6328 0.3269 0.6180; 0.6414 0.3828 0.3702; 0.6344 0.4001 0.1192; 0.6790 0.1495 0.8265; 0.6515 0.1192 0.3807; 0.5612 0.1645 0.0493; 0.3594 0.8591 0.8718; 0.3763 0.8608 0.6182; 0.3657 0.8459 0.3752; 0.3798 0.8528 0.1216; 0.4389 0.5972 0.8333; 0.3315 0.6053 0.5874; 0.4329 0.5855 0.3103; 0.3158 0.5935 0.0740; 0.3685 0.3578 0.8816; 0.3843 0.3526 0.6376; 0.3672 0.3533 0.3806; 0.3726 0.3578 0.1245; 0.4348 0.0833 0.8158; 0.3469 0.1030 0.5702; 0.4264 0.0709 0.3095; 0.3148 0.0886 0.0668; 0.1189 0.8931 0.8692; 0.1314 0.8959 0.6243; 0.1142 0.8978 0.3764; 0.1336 0.8880 0.1276; 0.1807 0.6560 0.8235; 0.0673 0.6592 0.5776; 0.1812 0.6562 0.3310; 0.0609 0.6638 0.0681; 0.1186 0.3980 0.8761; 0.1394 0.3991 0.6254; 0.1232 0.3926 0.3754; 0.1278 0.4048 0.1271; 0.1839 0.1613 0.8278; 0.0788 0.1532 0.5780; 0.1811 0.1569 0.3268; 0.0727 0.1668 0.0849"}}, "notes_on_the_results": {"doubts": ["In every method the tetragonal cell has distorted with the cell's own period, and only 52 to 57% of the Hf and Zr that could have eight bonds keep them. That can halve its permittivity."]}, "run_times": ["one phase's search with PET-MAD, and its r²SCAN+rVV10 relaxations in our DFT code, 3 runs (94 atoms): 1,066 to 1,619 s each on 4 vCPUs (AMD EPYC).", "one phase's search with PET-MAD, and its r²SCAN+rVV10 relaxations in our DFT code, 3 runs (94 atoms): 1,930 to 3,077 s each on 8 vCPUs (AMD EPYC).", "one phase's r²SCAN+rVV10 relaxations in our DFT code as a clamped film, with starts and steps from PET-MAD, 3 runs (94 atoms): 234 to 420 s each on 8 vCPUs (AMD EPYC).", "r²SCAN+rVV10 relaxations and responses to fields and strains, for 3 phases, in our DFT code (94 atoms): 5,684 s on 16 vCPUs (AMD EPYC 9755).", "the phases relaxed again in r²SCAN, in our DFT code, with steps from PET-MAD (94 atoms): 286 s on 8 vCPUs (Intel Xeon).", "r²SCAN relaxations and responses to fields and strains, for 3 phases, in our DFT code (94 atoms): 1,557 s on 16 vCPUs (AMD EPYC).", "the phases relaxed again in PBEsol, in our DFT code, with steps from PET-MAD (94 atoms): 305 s on 8 vCPUs (Intel Xeon).", "PBEsol relaxations and responses to fields and strains, for 3 phases, in our DFT code (94 atoms): 1,645 s on 16 vCPUs (Intel Xeon).", "the phases relaxed again in LDA, in our DFT code, with steps from PET-MAD (94 atoms): 295 s on 8 vCPUs (Intel Xeon).", "LDA relaxations and responses to fields and strains, for 3 phases, in our DFT code (94 atoms): 1,328 s on 16 vCPUs (AMD EPYC).", "HSE06 single points in our DFT code, with a search for lower electronic states (94 atoms): 30 s on one H100."]}